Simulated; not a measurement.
{"formula": "InAl2Sb3", "space_group": "Cc", "property": "point defect", "of": {"defect": "Sb vacancy", "site": ["Sb", "4a", 0.1344, 0.0909, 0.3869]}, "method": {"name": "DD-RSH-CAM supercell at one k-point, with the atoms held where r²SCAN+rVV10 left them after a search in PBEsol, and corrected for its size", "program": "Our DFT code for the hybrid's energies, with VASP 6.6.1 for the search and the defect's orbitals, our DFT code for the band gap and the permittivities, and pydefect 0.10.1 for the correction", "known_error": "Seven anion vacancies' levels were 0.2 eV from measured ones on average. Those checks against measurement, and any on this hybrid's levels in the notes, took its energies from VASP, and weren't repeated with our DFT code's, which are used here."}, "notes": ["Charges from +3 to −3 were calculated, in a supercell of 48 atoms whose images lie 11.7 Å apart. There, at one mean-value k-point, away from Γ, VASP relaxed 22 defect structures with PBEsol, and then, with r²SCAN+rVV10, the best at each charge that the defect held. A relaxation stops, often at its first step in the second functional, once it is predicted to gain under 4 meV more in the first or 8 meV in the second, and that gain is counted. One that runs out of steps may have up to 50 meV left. The size correction (after Kumagai and Oba) uses a static permittivity of 12.8 to 12.9 by axis. Of three sites it is on the one that is lowest at a charge of +3, by 0.20 and 0.24 eV in PBEsol. Its other charges were started only there, and on another site its levels may differ.", "Only the nearest neighbours are listed, so longer bonds may be left out.", "The remaining notes are on the crystal's structure and ground state.", "The gap in r²SCAN+rVV10 is typically 20 to 30% too narrow, by our tests.", "With spin–orbit coupling a gap in r²SCAN+rVV10 is usually too narrow, so it needn't be nearer the real one than the gap without."], "structure": {"cell": {"a": 7.675, "b": 13.308, "c": 7.675, "beta": 109.31}, "sites": [["In", "4a", 0, 0.0856, 0], ["Al", "4a", 0.0003, 0.253, 0.5006], ["Al", "4a", 0.0006, 0.4171, 1.0001], ["Sb", "4a", 0.1111, 0.4177, 0.3686], ["Sb", "4a", 0.1311, 0.2583, 0.8701], ["Sb", "4a", 0.1344, 0.0909, 0.3869]], "relaxed_in": "r²SCAN+rVV10", "starting_structure": "a calculated one from the Alexandria database"}, "values": {"host_band_gap_eV": 1.66, "stable_charges": [1, -1, -3], "further_charges_may_be_stable": true, "transition_levels": [{"charges": "+1/-1", "above_valence_band_eV": 0.52, "below_conduction_band_eV": 1.14}, {"charges": "-1/-3", "above_valence_band_eV": 1.29, "below_conduction_band_eV": 0.38}]}, "ground_state": {"method": "r²SCAN+rVV10", "program": "our DFT code", "energy_above_hull_meV_per_atom": 1, "magnetic_order": "none"}, "notes_on_the_results": {"notes": ["VASP then ran DD-RSH-CAM on five of the defect's structures and on the perfect cell, with the atoms held. Those are the states that were stable in r²SCAN or might become so, and the hybrid hasn't tested any other charge. The valence-band top is the perfect cell's highest level, moved by r²SCAN's step from its k-point to the true top, and the gap of 1.7 eV is DD-RSH-CAM's by our DFT code. These values leave out spin–orbit coupling, which narrows the ground state's gap by 0.21 eV. DD-RSH-CAM's share of exact exchange falls from 100% at short range to 9% at long range, which is the inverse of the crystal's electronic permittivity, and is half way between at 0.4 Å. Our DFT code then ran each of VASP's DD-RSH-CAM supercells again, with its own PAW files, starting from VASP's spins, and sought no other spin. The hybrid's energies and forces, the potentials for its size corrections and the perfect cell's levels are all our DFT code's. VASP's runs give only the shapes and heights of the defect's orbitals, which decide whether a state counts, and the atoms' shares of the spin.", "As the Fermi level rises through the gap, the defect's charge goes from +1 to −1, then −3. (+1/−1) lies 0.52 eV above the valence-band top and 1.14 eV below the conduction-band bottom. It takes more than one electron at once, but there the charge 0 lies 0.05 eV higher, so near that a negative U isn't shown. (−1/−3) lies 1.29 eV above the valence-band top and 0.38 eV below the conduction-band bottom. It takes more than one electron at once, but there the charge −2 lies 0.00 eV higher, so near that a negative U isn't shown.", "Counting from the valence-band top, the study from r²SCAN+rVV10's energies, in HSE06's gap of 1.6 eV, has (+1/0) at 0.44 eV; (0/−1) at 0.44 eV; (−1/−2) at 1.21 eV; (−2/−3) at 1.27 eV. That puts (+1/0) 1.17 eV, (0/−1) 1.17 eV, (−1/−2) 0.41 eV and (−2/−3) 0.35 eV below HSE06's conduction-band bottom.", "At a charge of +1, its 2 nearest Al (at first 2.66 Å away) move by 0.2 to 0.5 Å outwards, and its 2 nearest In (at first 2.81 Å away) move about 0.65 Å inwards. At a charge of −1, one In atom nearby moves 1.1 Å towards the site, and then has 2 Al at 2.96 to 3.49 Å, 3 Sb at 2.96 to 3.18 Å and 1 In at 3.43 Å, while one other In atom moves 0.8 Å towards the site. At a charge of −3, one Al atom nearby moves 1.0 Å towards the site, and then has 3 Sb at 2.75 to 3.00 Å, 1 Al at 2.79 Å and 1 In at 3.01 Å, while one other Al atom moves 0.9 Å towards the site."]}, "run_times": {"this_property": ["Our DFT code, r²SCAN DFPT permittivity and Born charges with their ground state (12 atoms, 4×4×4 k-mesh, 6×6×6 k-mesh for the density and further k-points of its own for the field's response): 3.2 min on 16 vCPUs (AMD EPYC).", "Our DFT code, RPA@r²SCAN dielectric matrix at one q-point with its ground state (12 atoms, 1 k-point, 1,543 empty bands, 150 eV screening cutoff): 36 s on 16 vCPUs (AMD EPYC).", "Our DFT code, DD-RSH-CAM single point (12 atoms, 36 k-points): 2.7 min on 16 vCPUs (AMD EPYC).", "Our DFT code, DD-RSH-CAM's screened stand-in single point with band energies (12 atoms, 36 k-points, bands at 2 k-points): 3.0 min on 16 vCPUs (AMD EPYC).", "Our DFT code, r²SCAN single point, 2 runs (12 atoms): 11 s (3×3×3 k-mesh) and 29 s (5×5×5 k-mesh) on 4 vCPUs (AMD EPYC).", "Our DFT code, r²SCAN single point with band energies (12 atoms, 3×3×3 k-mesh, bands at 72 k-points): 20 s on 16 vCPUs (AMD EPYC).", "Our DFT code, r²SCAN single point with band energies, 3 runs (12 atoms): from 13 s (3×3×3 k-mesh, bands at 8 k-points) to 20 s (4×4×4 k-mesh, bands at 4 k-points) on 4 vCPUs (AMD EPYC), summing to 53 s.", "Our DFT code, HSE06 single point with band energies (12 atoms, 36 k-points, bands at 2 k-points): 2.5 min on 16 vCPUs (AMD EPYC).", "Our DFT code, r²SCAN DFPT Γ-point phonons, permittivity and Born charges with their ground state (12 atoms, 4×4×4 k-mesh, 6×6×6 k-mesh for the density and further k-points of its own for the field's response): 7.3 min on 16 vCPUs (AMD EPYC).", "pydefect, finite-size charge corrections, 34 runs: 2 to 5 s each on 4 vCPUs, summing to 80 s.", "Our DFT code, DD-RSH-CAM single point of a supercell, 6 runs (1 k-point): from 49 s (47 atoms) to 2.1 min (47 atoms, spin-polarised) on 4 vCPUs (Intel Xeon), summing to 9.1 min.", "Its runs, timed or not, include those on the perfect crystal, and the semilocal search for the defect's structures."]}}